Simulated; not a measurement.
{"material": "amorphous Hf₈₄Al₁₆ oxide", "family": "amorphous high-κ oxides", "design": {"base": "Hf", "second": "Al", "second_percent": 16, "third": null, "third_percent": 0, "fourth": null, "fourth_percent": 0, "nitrogen": 0}, "nominal_atomic_percent": {"Al": 5.48, "Hf": 28.77, "O": 65.75}, "method": "One cell of this glass, which learned potentials quenched from the melt and DFT then relaxed. One cell's values scatter about the glass's. Springs kept the hot anions from pairing. So fast a quench leaves more disorder than a real glass has, and the composition may really crystallise or unmix. VASP then calculated the cells in r²SCAN+rVV10 at one k-point, without spin. A cell counts as relaxed if no force is over 0.15 eV/Å. A learned potential proposes how the ions follow a strain or a field, and directions in which it slides are pinned. That can leave one cell's modulus a fifth too high. The moduli are Voigt's averages, an upper bound. Neighbours are counted within 1.32 times the cation's usual distance to its three nearest anions, and their means are over the cations. The mean bond length averages each kind of bond's median. The formation energy is from the elements' crystals and molecules, whose runs had their own cutoff and k-meshes, with no correction. The electrons' responses are plain r²SCAN's. The spectrum is of independent electrons on a finer mesh, with the empty bands raised by HSE06's shift. Tauc's line is fitted where α is 30,000 to 200,000 per cm, and no gap is given where it ends well below the cells' lowest transitions. The index is at 633 nm, from ε∞ in a finite field, with that spectrum's dispersion.", "check_against_measurements": {"summary": "Against measurements on dense films and bulk glasses of oxides and oxynitrides, this method's mean error, and its root-mean-square error in a change, were: density 1% low and 5% (45 cases); Young's modulus 18% low and 21% (29 cases); index 1% high and 3% (34 cases); dielectric constant κ 3% low and 37% (76 cases); Tauc gap 13% low and 23% (31 cases, and 1 with no value). Over amorphous materials of all sorts, they were 1% high and 2% for 50 bond lengths, and 1% high and 13% for 53 coordination numbers. No formation energy or thermal conductivity was compared.", "properties": {"density": {"bar": "met", "least_change_taken_as_resolved": "12%"}, "Young's modulus": {"bar": "missed, with an error in a change of 21% (23% among films), against a bar of 11% and 64% for predicting no change", "least_change_taken_as_resolved": "26%"}, "refractive index": {"bar": "missed, with an error in a change of 4.1% among films, against a bar of 3.5% and 19% for predicting no change", "least_change_taken_as_resolved": "7%"}, "dielectric constant κ": {"bar": "missed, with an error in a change of 37% (45% among films), against a bar of 15% and 90% for predicting no change", "least_change_taken_as_resolved": "57%"}, "Tauc gap": {"bar": "missed, with an error in a change of 23%, against a bar of 9% and 39% for predicting no change", "least_change_taken_as_resolved": "26%"}, "mean bond length": {"bar": "missed, with an error in a change of 2.7% among films, against a bar of 2% and 22% for predicting no change", "least_change_taken_as_resolved": "4%"}, "mean coordination number": {"bar": "missed, with an error in a change of 13% (15% among films), against a bar of 10% and 69% for predicting no change", "least_change_taken_as_resolved": "17%"}}}, "atoms_in_the_cell": {"Al": 6, "Hf": 28, "O": 65}, "density_g_per_cm3": 8.5, "youngs_modulus_gpa": 158.383, "mean_coordination": 6.029, "mean_bond_length_angstrom": 2.07, "formation_energy_ev_per_atom": -3.646, "static_dielectric_constant": 17.114, "refractive_index": 2.023, "tauc_gap_ev": 5.497, "bulk_modulus_gpa": 142.612, "shear_modulus_gpa": 60.226, "electronic_dielectric_constant": 3.983, "hse06_gap_between_levels_at_gamma_ev": 5.392, "failures": [], "structure_from_the_learned_potential": {"cubic_cell_side_angstrom": 10.711, "positions_angstrom": {"Al": [[1.311, 0.863, 8.797], [3.968, 2.155, 9.913], [0.71, 8.746, 6.896], [10.087, 3.587, 8.136], [7.327, 3.68, 5.934], [0.908, 6.083, 8.446]], "Hf": [[7.744, 10.227, 8.802], [10.406, 9.068, 0.583], [5.148, 1.911, 3.793], [4.46, 4.44, 7.146], [10.018, 0.23, 3.14], [9.724, 1.947, 0.278], [7.124, 0.158, 5.291], [4.404, 0.137, 7.382], [1.188, 5.618, 2.472], [8.992, 5.328, 0.233], [1.234, 8.658, 3.779], [3.244, 7.228, 6.956], [3.061, 8.809, 1.075], [9.541, 3.428, 3.363], [6.523, 7.147, 6.261], [8.657, 7.352, 8.603], [5.939, 6.961, 0.883], [10.527, 0.981, 6.244], [2.303, 3.271, 4.665], [2.139, 1.354, 1.509], [3.317, 5.095, 10.402], [6.43, 3.524, 1.193], [5.116, 8.591, 3.638], [7.049, 2.633, 8.83], [4.62, 5.313, 4.136], [9.649, 6.064, 5.74], [6.84, 10.362, 1.725], [8.783, 7.129, 2.822]], "O": [[0.272, 2.079, 7.993], [6.933, 2.21, 4.886], [6.076, 3.262, 7.231], [5.042, 6.318, 7.601], [3.992, 3.628, 8.904], [3.217, 9.049, 3.292], [3.386, 0.13, 0.678], [5.178, 5.008, 0.512], [0.841, 10.365, 7.572], [0.012, 6.804, 4.103], [8.571, 0.201, 6.714], [1.906, 8.237, 5.645], [2.885, 4.85, 3.205], [9.146, 0.08, 1.172], [3.893, 7.116, 0.139], [9.943, 7.787, 6.843], [6.214, 1.633, 1.974], [1.554, 1.871, 5.745], [9.9, 5.125, 2.151], [5.141, 8.914, 1.453], [4.607, 7.244, 5.187], [5.171, 6.684, 2.785], [0.774, 1.017, 10.471], [6.125, 5.104, 5.563], [8.075, 6.972, 4.737], [0.586, 4.147, 4.02], [3.106, 1.078, 8.7], [7.511, 4.073, 10.113], [6.84, 10.006, 10.487], [9.644, 7.261, 0.905], [1.465, 8.919, 10.557], [9.383, 9.132, 9.456], [8.07, 6.039, 7.162], [1.513, 7.669, 8.017], [4.251, 3.292, 5.241], [7.172, 8.507, 7.805], [8.538, 3.23, 7.36], [5.677, 2.26, 10.311], [7.265, 8.318, 2.298], [8.078, 10.63, 3.555], [1.693, 7.51, 2.141], [7.493, 6.758, 10.122], [9.735, 1.761, 4.526], [5.596, 10.573, 3.435], [3.052, 5.294, 5.878], [10.06, 3.686, 9.947], [8.479, 3.023, 1.597], [0.162, 10.115, 4.93], [8.504, 1.343, 9.473], [4.078, 8.975, 7.445], [8.695, 4.37, 4.915], [10.141, 6.197, 9.391], [0.098, 2.035, 2.139], [4.942, 0.682, 5.618], [2.972, 2.896, 0.434], [1.147, 10.3, 2.264], [9.987, 8.852, 2.777], [5.541, 3.833, 3.021], [1.583, 5.224, 0.593], [7.485, 5.658, 1.728], [2.618, 5.624, 8.543], [0.109, 4.973, 7.227], [6.159, 0.654, 8.103], [3.058, 1.958, 3.256], [6.413, 8.974, 5.295]]}}, "structure_relaxed_by_dft": {"cubic_cell_side_angstrom": 10.659, "positions_angstrom": {"Al": [[1.285, 0.765, 8.805], [3.923, 1.903, 10.058], [0.75, 8.654, 6.904], [10.026, 3.521, 8.102], [7.286, 3.683, 5.917], [0.96, 5.962, 8.444]], "Hf": [[7.736, 10.173, 8.735], [10.414, 9.043, 0.601], [5.083, 1.902, 3.8], [4.318, 4.346, 7.189], [9.95, 0.25, 3.131], [9.649, 1.95, 0.268], [7.065, 0.154, 5.268], [4.355, 0.127, 7.366], [1.17, 5.652, 2.407], [8.947, 5.312, 0.219], [1.23, 8.634, 3.758], [3.273, 7.176, 6.912], [3.052, 8.796, 0.997], [9.489, 3.431, 3.356], [6.531, 7.081, 6.217], [8.66, 7.312, 8.55], [5.892, 6.942, 0.839], [10.463, 0.977, 6.233], [2.258, 3.367, 4.689], [2.084, 1.407, 1.561], [3.31, 4.934, 10.368], [6.397, 3.504, 1.205], [5.11, 8.541, 3.601], [6.954, 2.616, 8.799], [4.608, 5.298, 4.121], [9.674, 6.001, 5.693], [6.802, 10.334, 1.701], [8.72, 7.126, 2.793]], "O": [[0.241, 1.996, 8.009], [6.868, 2.206, 4.893], [6.038, 3.353, 7.219], [5.032, 6.212, 7.535], [3.951, 3.423, 8.922], [3.192, 8.959, 3.209], [3.45, 0.333, 0.597], [5.167, 4.992, 0.483], [0.833, 10.277, 7.522], [0.076, 6.808, 4.046], [8.53, 0.17, 6.677], [1.93, 8.22, 5.625], [2.851, 4.883, 3.153], [9.104, 0.071, 1.153], [3.841, 7.082, 0.143], [9.933, 7.725, 6.794], [6.198, 1.629, 2.01], [1.5, 1.969, 5.761], [9.849, 5.115, 2.124], [5.102, 8.919, 1.407], [4.584, 7.21, 5.152], [5.153, 6.651, 2.744], [0.766, 1.059, 10.469], [6.158, 5.103, 5.445], [8.104, 6.947, 4.718], [0.545, 4.221, 4.029], [3.058, 0.982, 8.69], [7.479, 4.037, 10.077], [6.816, 9.94, 10.416], [9.575, 7.259, 0.882], [1.51, 9.06, 10.391], [9.375, 9.102, 9.408], [8.084, 5.979, 7.116], [1.55, 7.551, 7.998], [4.223, 3.286, 5.252], [7.175, 8.453, 7.742], [8.492, 3.16, 7.31], [5.656, 2.211, 10.324], [7.179, 8.304, 2.323], [8.024, 10.6, 3.533], [1.571, 7.576, 1.981], [7.46, 6.715, 10.052], [9.66, 1.767, 4.52], [5.545, 10.527, 3.433], [2.984, 5.262, 5.829], [10.018, 3.673, 9.899], [8.431, 3.01, 1.605], [0.216, 10.119, 4.86], [8.448, 1.348, 9.42], [4.133, 8.896, 7.439], [8.654, 4.355, 4.907], [10.123, 6.156, 9.343], [0.095, 2.063, 2.154], [4.877, 0.668, 5.597], [2.96, 2.931, 0.515], [1.147, 10.268, 2.203], [9.924, 8.843, 2.768], [5.466, 3.811, 2.997], [1.535, 5.236, 0.518], [7.444, 5.659, 1.719], [2.677, 5.477, 8.469], [0.143, 4.89, 7.205], [6.125, 0.666, 8.048], [2.997, 1.992, 3.292], [6.405, 8.906, 5.245]]}}, "run_times": ["melt and quench on the learned potential PET-MAD-S 1.6, 6 runs (97 to 102 atoms): 5,313 to 7,528 s each on 4 vCPUs (AMD EPYC).", "r²SCAN+rVV10 relaxation in VASP, 6 runs (97 to 102 atoms): 272 to 579 s each on 16 vCPUs (AMD EPYC, Intel Xeon).", "r²SCAN response to a field in VASP, 4 runs (97 to 102 atoms): 830 to 1,444 s each on 16 vCPUs (AMD EPYC, Intel Xeon).", "r²SCAN+rVV10 force constants in VASP, 4 runs (97 to 102 atoms): 599 to 1,129 s each on 16 vCPUs (AMD EPYC, Intel Xeon).", "r²SCAN+rVV10 elastic constants in VASP, 6 runs (97 to 102 atoms): 752 to 1,964 s each on 16 vCPUs (AMD EPYC, Intel Xeon).", "HSE06 levels in VASP, 4 runs (97 to 102 atoms): 169 to 266 s each on 16 vCPUs (AMD EPYC, Intel Xeon).", "r²SCAN optical spectrum in VASP, 4 runs (97 to 102 atoms): 499 to 697 s each on 16 vCPUs (Intel Xeon)."]}